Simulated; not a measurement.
{"material": "amorphous Al₆₄Zr₃₀Hf₆ oxide", "family": "optical oxide films and glasses", "design": {"base": "Al", "second": "Zr", "second_percent": 30, "third": "Hf", "third_percent": 6, "fourth": null, "fourth_percent": 0}, "nominal_atomic_percent": {"Al": 23.88, "Hf": 2.24, "O": 62.69, "Zr": 11.19}, "method": "The learned potential PET-MAD-S 1.6 cooled 6 melts of about 100 atoms (starting temperature 3500 to 4000 K) at 78 to 88 K/ps, with its pressure corrected to DFT's, to 45% of their starting temperature, and then to 300 K in a few ps. r²SCAN+rVV10 then relaxed each glass's atoms and volume at 0 K. Springs kept the hot anions from pairing. So fast a quench leaves more disorder than a real glass has, and the composition may really crystallise or unmix. VASP then calculated the cells in r²SCAN+rVV10 at one k-point, without spin. A cell counts as relaxed if no force is over 0.15 eV/Å. A learned potential proposes how the ions follow a strain or a field, and directions in which it slides are pinned. That can leave one cell's modulus a fifth too high. The moduli are Voigt's averages, an upper bound. Neighbours are counted within 1.32 times the cation's usual distance to its three nearest anions, and their means are over the cations. The mean bond length averages each kind of bond's median. The formation energy is from the elements' crystals and molecules, whose runs had their own cutoff and k-meshes, with no correction. The electrons' responses are plain r²SCAN's. The spectrum is of independent electrons on a finer mesh, with the empty bands raised by HSE06's shift. Tauc's line is fitted where α is 30,000 to 200,000 per cm, and no gap is given where it ends well below the cells' lowest transitions. The index is at 633 nm, from ε∞ in a finite field, with that spectrum's dispersion.", "check_against_measurements": {"summary": "Against measurements on dense films and bulk glasses of oxides and oxynitrides, this method's mean error, and its root-mean-square error in a change, were: density 1% low and 5% (45 cases); Young's modulus 18% low and 21% (29 cases); index 1% high and 3% (34 cases); dielectric constant κ 3% low and 37% (76 cases); Tauc gap 13% low and 23% (31 cases, and 1 with no value). Over amorphous materials of all sorts, they were 1% high and 2% for 50 bond lengths, and 1% high and 13% for 53 coordination numbers. No formation energy or thermal conductivity was compared.", "properties": {"density": {"bar": "met", "least_change_taken_as_resolved": "12%"}, "Young's modulus": {"bar": "missed, with an error in a change of 21% (23% among films), against a bar of 11% and 64% for predicting no change", "least_change_taken_as_resolved": "26%"}, "refractive index": {"bar": "missed, with an error in a change of 4.1% among films, against a bar of 3.5% and 19% for predicting no change", "least_change_taken_as_resolved": "7%"}, "dielectric constant κ": {"bar": "missed, with an error in a change of 37% (45% among films), against a bar of 15% and 90% for predicting no change", "least_change_taken_as_resolved": "57%"}, "Tauc gap": {"bar": "missed, with an error in a change of 23%, against a bar of 9% and 39% for predicting no change", "least_change_taken_as_resolved": "26%"}, "mean bond length": {"bar": "missed, with an error in a change of 2.7% among films, against a bar of 2% and 22% for predicting no change", "least_change_taken_as_resolved": "4%"}, "mean coordination number": {"bar": "missed, with an error in a change of 13% (15% among films), against a bar of 10% and 69% for predicting no change", "least_change_taken_as_resolved": "17%"}}}, "known_limit": "In the comparison with measurements, five of nine films with much La or Zr had a calculated κ of 1.6 to 1.8 times the measured one, though two of LaLuO₃ had a third too little. So a rise in κ that comes from adding either may not be real.", "density_g_per_cm3": {"mean": 4.421, "standard_error": 0.056, "cells": 6}, "youngs_modulus_gpa": {"mean": 140.74, "standard_error": 5.402, "cells": 6}, "refractive_index": {"mean": 1.892, "standard_error": 0.013, "cells": 4}, "static_dielectric_constant": {"mean": 13.982, "standard_error": 0.401, "cells": 4}, "tauc_gap_ev": {"mean": 5.468, "standard_error": 0.02, "cells": 4}, "mean_coordination": {"mean": 5.281, "standard_error": 0.052, "cells": 6}, "mean_bond_length_angstrom": {"mean": 1.95, "standard_error": 0.004, "cells": 6}, "formation_energy_ev_per_atom": {"mean": -3.379, "standard_error": 0.005, "cells": 6}, "reuss_lower_bound_on_youngs_modulus_gpa": 122.535, "neighbours": {"Al": {"O": {"number": 4.632, "median_distance_angstrom": 1.811}}, "Hf": {"O": {"number": 6.231, "median_distance_angstrom": 2.093}}, "O": {"Al": {"number": 1.774, "median_distance_angstrom": 1.811}, "Hf": {"number": 0.215, "median_distance_angstrom": 2.093}, "Zr": {"number": 1.157, "median_distance_angstrom": 2.136}}, "Zr": {"O": {"number": 6.493, "median_distance_angstrom": 2.136}}}, "spectrum": {"note": "Near and below the gap it includes the defect states that so fast a quench leaves.", "photon_energy_ev": [4.5, 5.0, 5.5, 6.0, 6.5, 7.0, 7.5, 8.0, 8.5], "epsilon_2": [0.0, 0.0, 0.025, 0.297, 1.012, 1.966, 2.673, 3.156, 3.37]}, "notes_on_the_results": {"remarks": ["HSE06's highest filled and lowest empty levels at Γ, which may be a defect's, lie 5.32, 5.41, 5.51, 5.24 eV apart in the cells. It puts the six levels on each side of the gap 1.19 eV further apart, on average, than r²SCAN does.", "Tauc's line is fitted to the cells' mean r²SCAN spectrum of independent electrons, raised by that much, where α is 30,000 to 200,000 cm⁻¹. α first reaches 10,000 cm⁻¹ at 5.70 eV and 100,000 cm⁻¹ at 6.35 eV.", "The cells' own indices are 1.883, 1.884, 1.873, 1.929, and those cells' mean density is 4.469 g/cm³."]}, "run_times": ["melt and quench on the learned potential PET-MAD-S 1.6 (with VASP's single points, to correct its pressure), 5 runs (99 to 102 atoms): 4,754 to 8,973 s each on 4 vCPUs (AMD EPYC, Intel Xeon).", "r²SCAN+rVV10 relaxation in VASP, 6 runs (99 to 102 atoms): 243 to 567 s each on 16 vCPUs (AMD EPYC, Intel Xeon).", "r²SCAN response to a field in VASP, 4 runs (99 to 102 atoms): 1,210 to 1,593 s each on 16 vCPUs (AMD EPYC).", "r²SCAN+rVV10 force constants in VASP, 4 runs (99 to 102 atoms): 518 to 716 s each on 16 vCPUs (AMD EPYC).", "r²SCAN+rVV10 elastic constants in VASP, 6 runs (99 to 102 atoms): 618 to 1,150 s each on 16 vCPUs (AMD EPYC, Intel Xeon).", "HSE06 levels in VASP, 4 runs (99 to 102 atoms): 132 to 271 s each on 16 vCPUs (AMD EPYC, Intel Xeon).", "r²SCAN optical spectrum in VASP, 4 runs (99 to 102 atoms): 472 to 693 s each on 16 vCPUs (AMD EPYC).", "melt and quench on the learned potential PET-MAD-S 1.6 (102 atoms): 4,996 s on 4 vCPUs (AMD EPYC)."]}